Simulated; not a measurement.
{"formula": "Nb2FeIn", "space_group": "P4/mmm", "property": "plasma frequency and Fermi velocity", "method": {"name": "r²SCAN", "program": "The DFT code and BoltzTraP2 26.3.1", "known_error": "In our tests on 28 metals, its plasma frequencies missed the measured ones by 13% in the median and were mostly too high, most of all in the magnets Fe and FeSn, at 1.7 and 2.6 times the measured."}, "notes": ["BoltzTraP2 interpolated the bands from 650 irreducible k-points. The sums over the Fermi surface are at 300 K, without spin–orbit coupling, averaged over magnetic domains. The plasma frequency is Drude's, unscreened. All electrons are taken to have one mean free path λ, which isn't calculated. Correlations that make electrons heavier are left out.", "These are the figures of the magnetic order that is given, and can change much with that order.", "The remaining notes are on the crystal's structure and ground state.", "r²SCAN puts the magnetic metals Cr, Fe and Co too low in energy beside many of their compounds, so one that has been made can seem unstable, most of all where that element is among its competing phases.", "r²SCAN can give a metal moments that are too large, or that the real one lacks, and can choose the wrong order."], "caution": "The crystal's structure or ground state is in some doubt; see the notes after the results.", "values": {"plasma_frequency_eV": 3.66, "rms_fermi_velocity_1e5_m_per_s": 4.44, "resistivity_times_mean_free_path_1e-16_ohm_m2": 17.3, "lowest_plasma_frequency_eV": 2.78, "highest_plasma_frequency_eV": 4.03, "resistivity_times_mean_free_path_along_best_axis_1e-16_ohm_m2": 14.6, "resistivity_times_mean_free_path_along_worst_axis_1e-16_ohm_m2": 27.2}, "structure": {"cell": {"a": 2.96, "c": 7.802}, "sites": [["Nb", "2g", 0, 0, 0.2061], ["Fe", "1c", 0.5, 0.5, 0], ["In", "1d", 0.5, 0.5, 0.5]], "relaxed_in": "r²SCAN", "starting_structure": "a calculated one from the Alexandria database"}, "ground_state": {"method": "r²SCAN", "program": "dft", "energy_above_hull_meV_per_atom": 71, "magnetic_order": "antiferromagnetic"}, "notes_on_the_results": {"notes": ["The plasma frequency is 4.03 eV in the ab plane and 2.78 along c, with a root mean square of 3.66. On their own k-mesh, these sums have 0.44 states per eV and atom at the Fermi level.", "The resistivity times λ is 14.6 × 10⁻¹⁶ Ω m² in the ab plane and 27.2 along c, with a harmonic mean of 17.3.", "The remaining notes are on the crystal's structure and ground state.", "In its magnetic order, a distortion strains the crystal by up to 0.7%, which is averaged out in the structure that is given."]}, "run_times": {"this_property": ["r²SCAN single point with band energies, 5 runs (8 atoms, 650 k-points, spin-polarised): from 12 s (bands at 105 k-points) to 26 s (bands at 320 k-points) on 16 vCPUs (AMD EPYC), summing to 89 s.", "BoltzTraP2, band interpolation and Boltzmann transport, 3 runs (8 atoms, 12 bands): from 5 s (105 irreducible k-points) to 8 s (650 irreducible k-points) on 4 vCPUs (AMD EPYC), summing to 18 s.", "Together these used 25 vCPU-minutes."]}}